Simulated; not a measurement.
{"formula": "Y5Ru4Cu", "space_group": "P4/mmm", "property": "Mössbauer parameters", "of": {"nucleus": "99Ru"}, "method": {"name": "r²SCAN", "program": "dft", "known_error": "In our tests its isomer shifts missed 11 measured ones by 0.06 mm/s on average, of a range of 1.9."}, "notes": ["The parameters are for atoms at rest. Velocities are for the γ ray of 89.4 keV. The coupling is eQVzz, for the excited level's tabulated quadrupole moment Q of +231 mb (Stone, IAEA, INDC(NDS)-0833, 2021). A site's number counts its element's sites in the structure's order.", "The isomer shift is against Ru metal, from the density at the nucleus by a straight line that is fitted to the measured shifts of 11 sites. Four of those are complex ions, which we calculated in salts of our own choice. We haven't compared this nucleus's calculated couplings with measured ones."], "values": {"sites": {"Ru1": {"isomer_shift_mm_per_s": -0.21, "quadrupole_coupling_mm_per_s": 0.05, "Vzz_1e21_V_per_m2": 0.62, "asymmetry": 0, "Vzz_axis": "along c"}, "Ru2": {"isomer_shift_mm_per_s": -0.14, "quadrupole_coupling_mm_per_s": 0.14, "Vzz_1e21_V_per_m2": 1.83, "asymmetry": 0, "Vzz_axis": "along c"}}, "mean_isomer_shift_mm_per_s": -0.17}, "structure": {"cell": {"a": 3.408, "c": 17.064}, "sites": [["Y", "1a", 0, 0, 0], ["Y", "2g", 0, 0, 0.1972], ["Y", "2g", 0, 0, 0.3935], ["Ru", "2h", 0.5, 0.5, 0.0993], ["Ru", "2h", 0.5, 0.5, 0.3008], ["Cu", "1d", 0.5, 0.5, 0.5]], "relaxed_in": "r²SCAN", "starting_structure": "a calculated one from the Alexandria database"}, "ground_state": {"method": "r²SCAN", "program": "dft", "energy_above_hull_meV_per_atom": 20, "magnetic_order": "none"}, "notes_on_the_results": {"notes": ["At Ru1, a coarser mesh of k-points changes the quadrupole coupling by 0.01 mm/s.", "By Löwdin's projections, Ru1's d orbitals hold 7.57 electrons, and dxy + dx²−y² − (dxz + dyz)/2 − dz² is 0.00, with z along the axis of Vzz; Ru2's d orbitals hold 7.56 electrons, and dxy + dx²−y² − (dxz + dyz)/2 − dz² is −0.04, with z along the axis of Vzz. These counts move charge from anions to cations, so they compare only between sites with like neighbours, and to about 0.03 electron. A positive imbalance makes Vzz more positive, but uneven p orbitals, which aren't counted, often outweigh it."]}, "run_times": {"this_property": ["r²SCAN single point with electric field gradients, 2 runs (10 atoms): 11 s (1,014 k-points) and 19 s (2,028 k-points) on 16 vCPUs (AMD EPYC).", "r²SCAN single point (10 atoms, 400 k-points): 29 s on 4 vCPUs (AMD EPYC).", "Together these used 9.9 vCPU-minutes."]}}